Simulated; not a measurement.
{"property": "core-level binding energies and their shifts (XPS)", "surface": "bare CoSi₂(111), ending in a Si–Co–Si trilayer", "species": "The face's own top atoms, with nothing added.", "structure_from": "r²SCAN+rVV10 in our DFT code relaxed it.", "series": ["Core levels of bare silicides and aluminides, changing the compound"], "slab": "The slab was cut from the bulk crystal, with 3 Si–Co–Si trilayers. The lowest is held at the bulk's places. Here its cell has 54 Si and 27 Co in all, on 1.10 nm².", "definition": "A binding energy is the energy that takes one electron out of that atom's core shell, with the other electrons relaxed and the nuclei held, as in the main line of an X-ray photoelectron spectrum (XPS). It counts from the Fermi level. For a shift from a gas, the clean face's work function is added. A shift is this line less the other, so that a positive one is a higher binding energy. Its initial-state part is the change in the depth of the shell's Kohn–Sham level without a hole, and its final-state part is the rest, which is negative where the hole is better screened. Satellites, multiplets and vibrations are left out.", "method": "Plane-wave PAW DFT in VASP 6.6.1, in r²SCAN, RPBE and PBEsol, all on that one structure, with a cutoff of 450 eV, real-space projectors, Gaussian smearing of 0.15 eV, a shifted 3×3 mesh, and the Coulomb kernel cut off across the vacuum. The PAW files are Si_GW and Co. Each energy is the difference of two self-consistent total energies, with and without the hole (ΔSCF). The hole is spherical and has no spin, and the rest of the core is frozen. The runs have no spin. The electron goes to the Fermi level. Our own classical correction, for a charge and its mirror image with the calculated dipole, takes out the repulsion of the hole's periodic images. Charges are Bader's, from critic2, and count the hole's own. They're only a rough guide to a shift, since a hole makes its atom's basin swell, and the border between two atoms of one element moves easily. A bond here is a distance within about 0.4 Å of the sum of two covalent radii.", "scale": "The calculation gives only differences, so each functional is made to match one measured line of each element, which no shift depends on: Si 2p3/2 at 107.1 eV in SiH4 gas (our estimate from the 107.3 eV that Ozaki et al., 2016 give for Si 2p, which we take for the doublet's centre); Co 2p3/2 at 778.06 eV from the Fermi level in CoTe₂ (as given by Shelke et al., 2025).", "known_errors": "Our lab check was on faces of metals, clean and with atoms or small molecules. r²SCAN missed 19 measured shifts of the substrate's own top atoms by 0.07 eV on average, or 20% of their mean size (RPBE by 0.06 eV and PBEsol by 0.06 eV), and by 0.1 at most, and had the right sign in 15 of the 15 of 0.2 eV or more. It missed 34 binding energies by 0.20 eV on average, or 0.05% (RPBE by 0.26 eV and PBEsol by 0.27 eV), and by 0.7 at most. In a change of those from one species or surface to another it missed by 0.29 eV, or 23% of the changes' mean size. That met our own marks. It had no case like this one, with such a species on this sort of substrate, so these values' errors may be larger. The scale of Co is set in a metallic crystal, and carries over to other materials less well. On such scales r²SCAN's binding energies of gases were off from measurements by -0.1 to +0.1 eV for Sn, -1.2 to -0.3 eV for Ti, -1.1 to -0.3 eV for Cr, +0.3 to +0.4 eV for Fe and +0.2 to +0.9 eV for Co (at most 0.3%), and no other element was tested. A distance between such a line and another element's has that error too, and shifts between like compounds should be surer. On the molecules by which we chose the PAW files, r²SCAN's shifts differed on average from those of all-electron PySCF, whose whole core relaxes, by 0.18 eV for Si (7%; 6 molecules; 0.11 eV in the final-state part alone) and 0.04 eV for Co (5%; 2 molecules; 0.17 eV in the final-state part alone). In tests on Al, Cu or Ru, a line moved by 0.02 eV on average and 0.07 at most with the holes twice as far apart, at the same coverage (6 holes, in PBEsol); by 0.01 eV on average and 0.02 at most with a finer k-mesh (6 holes, in PBEsol); by 0.04 eV on average and 0.14 at most with a cutoff of 600 eV and exact projectors (6 holes, in r²SCAN). At the top of a tall species the holes' distance moved one by 0.11 eV. No thicker slab of a metal was tested. A line also depends on its structure: bonds 0.02 Å shorter moved one molecule's Hf 4f by 0.22 eV.", "substrate": {"about": "Its own lines are of a hole in a supercell of 81 atoms of the bulk crystal, at the slab's calculated lattice. The scales' crystals have lattices of their own, so even a pure metal's line can differ a little from the one that sets its scale.", "binding_energy_eV": {"Co 2p3/2": {"r²SCAN": 778.54, "RPBE": 778.61, "PBEsol": 778.59}, "Si 2p3/2": {"r²SCAN": 99.39, "RPBE": 99.5, "PBEsol": 99.58}}, "clean_face's_work_function_eV": {"r²SCAN": 5.29, "RPBE": 5.06, "PBEsol": 5.2}}, "lines": [{"line": "Si 2p3/2", "atom": "Si1", "which_is": "Si bonded to 3 Co and 3 Si", "atoms_like_it_with_itself": 9, "bond_lengths_ang": {"Co": [2.26, 2.27, 2.27], "Si": [2.6, 2.6, 2.61]}, "height_over_the_clean_face's_outermost_heavy_atom_ang": 0.0, "binding_energy_eV": {"r²SCAN": 98.54, "RPBE": 98.67, "PBEsol": 98.83}, "shifts": [{"from": "the substrate's own line", "eV": {"r²SCAN": -0.85, "RPBE": -0.82, "PBEsol": -0.75}, "initial-state_part_in_r²SCAN_eV": -0.51, "final-state_part_in_r²SCAN_eV": -0.34}], "in_r²SCAN": {"bader_charge_without_and_with_the_hole_e": [0.45, -0.36], "correction_for_the_hole's_images_already_included_eV": 0.0}}, {"line": "Co 2p3/2", "atom": "Co2", "which_is": "Co bonded to 7 Si", "atoms_like_it_with_itself": 9, "bond_lengths_ang": {"Si": "2.26 to 2.31"}, "height_over_the_clean_face's_outermost_heavy_atom_ang": -0.7, "binding_energy_eV": {"r²SCAN": 778.24, "RPBE": 778.3, "PBEsol": 778.3}, "shifts": [{"from": "the substrate's own line", "eV": {"r²SCAN": -0.3, "RPBE": -0.31, "PBEsol": -0.29}, "initial-state_part_in_r²SCAN_eV": -0.14, "final-state_part_in_r²SCAN_eV": -0.16}], "in_r²SCAN": {"bader_charge_without_and_with_the_hole_e": [-1.11, -0.82], "correction_for_the_hole's_images_already_included_eV": 0.0}}, {"line": "Si 2p3/2", "atom": "Si3", "which_is": "Si bonded to 4 Co and 3 Si", "atoms_like_it_with_itself": 9, "bond_lengths_ang": {"Co": [2.3, 2.31, 2.31, 2.31], "Si": [2.6, 2.6, 2.61]}, "height_over_the_clean_face's_outermost_heavy_atom_ang": -1.4, "binding_energy_eV": {"r²SCAN": 99.23, "RPBE": 99.33, "PBEsol": 99.41}, "shifts": [{"from": "the substrate's own line", "eV": {"r²SCAN": -0.16, "RPBE": -0.16, "PBEsol": -0.16}, "initial-state_part_in_r²SCAN_eV": -0.12, "final-state_part_in_r²SCAN_eV": -0.04}], "in_r²SCAN": {"bader_charge_without_and_with_the_hole_e": [0.61, -0.44], "correction_for_the_hole's_images_already_included_eV": 0.0}}, {"line": "Si 2p3/2", "atom": "Si4", "which_is": "Si bonded to 4 Co", "atoms_like_it_with_itself": 9, "bond_lengths_ang": {"Co": [2.3, 2.31, 2.31, 2.31]}, "height_over_the_clean_face's_outermost_heavy_atom_ang": -2.9, "binding_energy_eV": {"r²SCAN": 99.33, "RPBE": 99.44, "PBEsol": 99.52}, "shifts": [{"from": "the substrate's own line", "eV": {"r²SCAN": -0.06, "RPBE": -0.05, "PBEsol": -0.05}, "initial-state_part_in_r²SCAN_eV": -0.01, "final-state_part_in_r²SCAN_eV": -0.05}], "in_r²SCAN": {"bader_charge_without_and_with_the_hole_e": [0.67, -0.37], "correction_for_the_hole's_images_already_included_eV": 0.0}}], "agreement_of_the_functionals": {"shifts_whose_sign_they_agree_on": 3, "shifts_whose_sign_they_disagree_on": 0, "other_shifts_within_0.1_eV_of_zero_in_one_or_more": 1, "their_mean_span": "0.03 eV, or 9% of the shifts' mean size"}, "structure": {"about": "In Å, with z along the outward normal. The atoms with lines are numbered, and the slab's nearest atoms follow.", "cell_ang": [[11.259, 0.0, 0.0], [-5.629, 9.75, 0.0], [0.0, 0.0, 18.0]], "atoms": ["Si1 0.00 0.00 0.00", "Co2 -1.87 1.08 -0.66", "Si3 0.00 2.16 -1.45", "Si4 -3.75 4.33 -2.95", "Co 0.00 -2.17 -0.66", "Co 1.88 1.08 -0.66", "Si -3.75 0.00 0.00", "Si -1.88 3.25 0.00", "Co 0.00 2.17 -3.74", "Si -1.88 1.08 -2.95", "Co -3.75 4.33 -0.66", "Co -3.75 2.17 -3.74", "Co -5.63 5.42 -3.74", "Co -1.88 5.42 -3.74", "Si -1.87 -1.09 -1.45", "Si -3.75 2.16 -1.45", "Co 0.00 4.33 -0.66", "Si 1.88 3.25 0.00", "Si 1.88 -1.09 -1.45", "Si 1.88 1.08 -2.95", "Si -5.62 5.41 -1.45", "Si 0.00 4.33 -2.95", "Si -1.87 5.41 -1.45", "Si -5.63 3.25 -4.55", "Si -1.88 3.25 -4.55", "Si -3.75 6.50 -4.55"]}, "run_times": ["the ground state of a slab in VASP, in PBEsol and then RPBE and then r²SCAN (81 atoms): 998 s on 16 vCPUs (Intel Xeon).", "a core hole of a slab in VASP, in PBEsol and then RPBE and then r²SCAN, 4 runs (81 atoms): 813 to 1,752 s each on 16 vCPUs (AMD EPYC, Intel Xeon).", "the ground state of a crystal in VASP, in PBEsol and then RPBE and then r²SCAN (81 atoms): 3,252 s on 16 vCPUs (Intel Xeon).", "a core hole of a crystal in VASP, in PBEsol and then RPBE and then r²SCAN, 2 runs (81 atoms): 2,689 to 3,615 s each on 16 vCPUs (AMD EPYC)."]}